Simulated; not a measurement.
{"formula": "AgCuTiS3", "space_group": "P2_1/m", "property": "elastic stiffness", "method": {"name": "r²SCAN, from the stresses under strains of about 1% with the atoms relaxed, at 0 K", "program": "dft", "known_error": "In our tests of r²SCAN on semiconductors and insulators without moments, the bulk modulus was typically 6% from the measured one (167 crystals), and the shear modulus 4%, mostly too high (57). The strained cells have tetrahedra with Blöchl's correction."}, "notes": ["The constants are the independent ones, in Voigt's notation, with x along a and y in the plane of a and b.", "The remaining notes are on the crystal's structure and ground state.", "r²SCAN puts Cu's and Ag's filled d levels too high, so such a compound's gap is typically 0.6 to 1.1 eV too narrow, and can close."], "caution": "Some of these results are doubtful; see the notes after them.", "structure": {"cell": {"a": 7.037, "b": 3.552, "c": 9.198, "beta": 107.45}, "sites": [["Ag", "2e", 0.1257, 0.25, 0.129], ["Cu", "2e", 0.8728, 0.25, 0.4253], ["Ti", "2e", 0.352, 0.25, 0.8056], ["S", "2e", 0.0031, 0.25, 0.6892], ["S", "2e", 0.5411, 0.25, 0.326], ["S", "2e", 0.6933, 0.25, 1.0071]], "relaxed_in": "r²SCAN", "starting_structure": "a calculated one from the Alexandria database"}, "values": {"bulk_modulus_GPa": null, "shear_modulus_GPa": null, "young_modulus_GPa": null, "poisson_ratio": null, "elastically_stable": null, "elastic_constants_GPa": {"C11": 57.6, "C12": 39.4, "C13": 45.5, "C22": 121, "C23": 38.0, "C33": 91.3, "C44": 28.3, "C55": 22.7, "C66": 3.5, "C15": -3.4, "C25": 1.5, "C35": 24.4, "C46": 10.0}, "density_g_per_cm3": 4.78}, "ground_state": {"method": "r²SCAN", "program": "dft", "energy_above_hull_meV_per_atom": 40, "magnetic_order": "none"}, "notes_on_the_results": {"notes": ["No moduli are given, since a strain in the proportions ε₄ = −0.4, ε₆ = 1 costs too little to tell whether the crystal is mechanically stable."]}, "run_times": {"this_property": ["r²SCAN relaxation in a fixed cell for the elastic constants, 9 runs (12 atoms, 1,520 k-points): from 52 s to 2.1 min (both of those: 7 steps) on 16 vCPUs (AMD EPYC), summing to 13 min.", "r²SCAN single point for the elastic constants (12 atoms, 1,520 k-points): 35 s on 16 vCPUs (AMD EPYC).", "Together these used 3.5 vCPU-hours."]}}